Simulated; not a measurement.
{"formula": "BaNd2BeO5", "space_group": "P2_1/c", "property": "electronic permittivity and Born charges", "method": {"name": "HSE06 perturbation theory, with the ions held, on the structure from r²SCAN", "program": "our DFT code", "known_error": "In our tests of HSE06 on 19 crystals without moments, the electronic permittivity was typically 2% from the measured one, and at worst 35% too low, but no tested crystal had 4f in the core."}, "notes": ["The indices and the reflectance, at normal incidence, hold well below the gap and above the vibrations, and the polarisability is by Clausius and Mossotti's relation. A single permittivity is a mean over directions, and the single index and the reflectance follow from the mean electronic permittivity. The principal indices are listed lowest first, and the birefringence is their spread.", "Tensors have x along a and y in the plane of a and b, and a Born tensor is that of the atom at its site's listed position, with a row for each direction of the field. An element's sites are numbered in the structure's order.", "The structure's stability wasn't tested in HSE06.", "The remaining notes are on the crystal's structure and ground state.", "Nd is calculated as trivalent, with its 4f electrons held in the core, so their moment and levels are left out. Its PAW file is pslibrary's, regenerated with an added f projector that was set by agreement with VASP.", "The gap in r²SCAN is usually too narrow, but the 4f levels that are left out, above all Pr's and Tb's, can really lie inside a wide gap, and make the real one narrower still."], "caution": "Some of these results are doubtful; see the notes after them.", "structure": {"cell": {"a": 7.436, "b": 6.694, "c": 9.748, "beta": 90.74}, "sites": [["Ba", "4e", 0.0208, 0.0823, 0.3269], ["Nd", "4e", 0.2559, 0.5937, 0.4773], ["Nd", "4e", 0.478, 0.0834, 0.3243], ["Be", "4e", 0.2605, 0.1921, 0.5968], ["O", "4e", 0.0695, 0.1924, 0.062], ["O", "4e", 0.2784, 0.5196, 0.0101], ["O", "4e", 0.279, 0.1303, 0.7687], ["O", "4e", 0.2839, 0.6665, 0.7178], ["O", "4e", 0.4404, 0.1809, 0.0652]], "relaxed_in": "r²SCAN", "starting_structure": "a measured one from the Crystallography Open Database"}, "values": {"electronic_permittivity": 4.11, "refractive_index": 2.03, "principal_refractive_indices": [2.012, 2.029, 2.042], "birefringence": 0.03, "reflectance_below_the_gap": 0.115, "electronic_polarisability_Å3_per_formula_unit": 14.7, "electronic_permittivity_tensor": [[4.17, 0, 0.01], [0, 4.05, 0], [0.01, 0, 4.12]], "born_charges_e": [{"site": "Ba", "mean": 2.76, "tensor": [[3.09, 0.05, -0.04], [0.06, 2.47, -0.07], [-0.05, -0.06, 2.73]]}, {"site": "Nd1", "mean": 3.95, "tensor": [[4.04, 0.07, -0.02], [0.04, 3.9, 0.09], [-0.06, 0.02, 3.92]]}, {"site": "Nd2", "mean": 3.82, "tensor": [[3.74, 0.03, 0.1], [0.07, 3.92, -0.1], [0.14, -0.03, 3.8]]}, {"site": "Be", "mean": 1.8, "tensor": [[1.89, -0.08, 0.06], [-0.02, 1.8, -0.01], [0.04, -0.01, 1.73]]}, {"site": "O1", "mean": -2.44, "tensor": [[-2.81, -0.02, -0.05], [-0.07, -2.3, -0.03], [-0.1, -0.05, -2.2]]}, {"site": "O2", "mean": -2.44, "tensor": [[-2.43, -0.06, -0.04], [-0.02, -2.38, 0.03], [-0.03, -0.03, -2.52]]}, {"site": "O3", "mean": -2.49, "tensor": [[-2.38, 0, -0.01], [-0.03, -2.52, 0.06], [0.05, 0.06, -2.57]]}, {"site": "O4", "mean": -2.59, "tensor": [[-2.53, -0.02, -0.08], [-0.06, -2.56, 0.08], [-0.12, 0.14, -2.67]]}, {"site": "O5", "mean": -2.38, "tensor": [[-2.62, 0.07, 0.07], [0.12, -2.31, -0.08], [0.12, -0.11, -2.21]]}]}, "ground_state": {"method": "r²SCAN", "program": "our DFT code", "energy_above_hull_meV_per_atom": 0, "magnetic_order_without_4f_moments": "none"}, "notes_on_the_results": {"notes": ["The field's k-mesh was a little too coarse. So HSE06's response is corrected by two thirds of the change that r²SCAN shows from that mesh to a converged one, since HSE06's electronic permittivity changed by about that share in our tests. Uncorrected, the mean electronic permittivity is 4.08."]}, "run_times": {"this_property": ["Our DFT code, HSE06 single point (36 atoms, 8 k-points): 2.9 min on 16 vCPUs (Intel Xeon).", "Our DFT code, HSE06 DFPT permittivity and Born charges with their ground state (36 atoms, 8 k-points): 26 min on 16 vCPUs (Intel Xeon).", "Our DFT code, r²SCAN DFPT permittivity and Born charges with their ground state, 2 runs (36 atoms): 2.3 min (8 k-points) and 4.5 min (24 k-points) on 16 vCPUs (Intel Xeon).", "Together these used 9.5 vCPU-hours."]}}